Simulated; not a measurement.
{"material": "amorphous Al₀.₅Si₀.₅N₁.₁₇ on monolayer MoTe₂", "family": "amorphous insulators on monolayer channels", "design": {"channel": "MoTe2", "host": "Al", "guest": "Si", "share": 0.5, "nitrogen": 1}, "what": "one periodic stack of amorphous Al₀.₅Si₀.₅N₁.₁₇ and monolayer MoTe₂, with two interfaces", "formula": "Al43Mo12H8N103Si43Te24", "method": "A stack is periodic, with one perfect trigonal prismatic sheet of 12 formula units between the two faces of a film of the insulator. The film was melted and quenched alone by the learned potential PET-MAD, with every mass set to 25 u, and four hydrogens on each face, which extra anions balance (two H₂O in an oxide). Restraints kept it within 21 Å, the anions apart, and each hydrogen on an anion near its face. That potential, with D3's dispersion, laid the sheet on the film and set the stack's height. Then r²SCAN+rVV10 relaxed its atoms for up to about eight steps at Γ, and r²SCAN at one other k-point lined up the sheet and the film's middle by the potentials at their atoms. The insulator's edges are medians over 5 cells of the glass alone, which PET-MAD quenched and r²SCAN relaxed. They are from PBE0 with 1/ε∞ of exact exchange, in one snapshot of PET-MAD's zero-point and 300 K vibrations. The sheet is cut from the 2H crystal, as r²SCAN+rVV10 relaxes that. Its edges are the free sheet's in HSE06, each moved as spin–orbit coupling moves r²SCAN's. The code is our DFT code, but for the crystal, the spin–orbit shifts and the glass's ε∞, which are VASP's.", "check_against_measurements": {"summary": "This method failed its check, against 20 barriers for holes by photoemission on MoS₂ and WS₂ of one or more layers. A change of insulator was 1.31 eV off (root mean square), where 0.5 was allowed and predicting no change gives 1.28. The values were 1.0 eV off, and the worst, one each of TiO₂ and ZnO, 2.5 eV. Three changes of channel on silica were 0.95 eV off, against 0.57. Six conduction edges by internal photoemission were from 0.4 eV too low to 1.4 eV too high. These figures are from before hydrogen was tethered to the anions in the melt. The channel's gap, which the barrier for electrons subtracts, is unchecked, as are the density, the permittivity and the bonds.", "properties": {}}, "caveats": ["The barriers rest on the dipoles of the film's faces, which the potential and the assumed amount of hydrogen set, and the standard errors leave that out. The potential feels no long-range field, and nothing keeps a film unpolarised. So a stack's barriers are for the film's middle, between faces whose own can differ by 2 eV. An insulator that is grown on a sheet may meet it quite differently, and its screening of the sheet's gap isn't included.", "A stack has a gap if r²SCAN gives it over 0.3 eV at its one k-point. The others are averaged in, and the mean is unsound if they are the majority.", "By our own rule, a cell is partly crystallised if its cations' strongest Bragg peak is over half a perfect crystal's. Glassy ones have 0.15 to 0.4 of it, and some lie between.", "The hybrid's gaps of these glasses can miss those of real films by about 2 eV either way. Silica's is 9.9 eV against a measured 8.9 (Afanas'ev and Stesmans, 2000).", "The quick quench leaves defects in some films, such as molecules of water, or silicon with under four anions."], "this_stack": {"electron_barrier_ev": 1.415, "hole_barrier_ev": 1.475, "r2scan_gap_at_one_k_point_ev": 0.667}, "mean_of_all_stacks": {"electron_barrier_ev": 1.629, "hole_barrier_ev": 1.261, "percent_with_a_gap": 62.5}, "partly_crystallised": false, "strongest_bragg_peak_of_the_cations": 0.199, "closest_pair_across_without_hydrogen": {"atoms": "Te–N", "angstrom": 2.68}, "hydrogens_on_no_anion": 0, "oxygens_with_two_or_more_hydrogens": 0, "silicons_with_under_four_anions": 5, "quench_ps": 14.1, "structure_from_learned_potential": {"lattice_angstrom": [[12.271, 0.0, 0.0], [-6.135, 10.627, 0.0], [0.0, 0.0, 27.216]], "sites_fractional": [["Mo", 0.2051, 0.7014, 0.0588], ["Te", 0.8723, 0.3677, 0.9926], ["Te", 0.8747, 0.3649, 0.124], ["Mo", 0.3736, 0.0334, 0.0567], ["Te", 0.0374, 0.6976, 0.9929], ["Te", 0.0387, 0.7042, 0.1263], ["Mo", 0.2033, 0.1976, 0.0571], ["Te", 0.8725, 0.8665, 0.9894], ["Te", 0.8667, 0.8635, 0.1205], ["Mo", 0.3719, 0.535, 0.0571], ["Te", 0.0383, 0.1999, 0.9903], ["Te", 0.0346, 0.1967, 0.1215], ["Mo", 0.5383, 0.8665, 0.0564], ["Te", 0.2049, 0.5352, 0.9918], ["Te", 0.2066, 0.5337, 0.1237], ["Mo", 0.5434, 0.3679, 0.0573], ["Te", 0.2051, 0.0324, 0.991], ["Te", 0.2066, 0.0321, 0.1226], ["Mo", 0.7044, 0.6985, 0.0547], ["Te", 0.3697, 0.3647, 0.9928], ["Te", 0.3756, 0.3689, 0.1215], ["Mo", 0.8695, 0.0324, 0.0554], ["Te", 0.5364, 0.6982, 0.9902], ["Te", 0.5404, 0.7002, 0.122], ["Mo", 0.7054, 0.1987, 0.0578], ["Te", 0.3703, 0.8647, 0.9907], ["Te", 0.3746, 0.8684, 0.1234], ["Mo", 0.8743, 0.5346, 0.061], ["Te", 0.5406, 0.1998, 0.9906], ["Te", 0.5395, 0.1999, 0.1235], ["Mo", 0.0378, 0.8661, 0.057], ["Te", 0.7116, 0.5331, 0.9919], ["Te", 0.7052, 0.5337, 0.1247], ["Mo", 0.0403, 0.3667, 0.0573], ["Te", 0.7033, 0.0332, 0.9897], ["Te", 0.704, 0.0305, 0.1229], ["N", 0.0461, 0.6559, 0.663], ["Al", 0.2305, 0.0626, 0.7796], ["N", 0.9119, 0.7813, 0.4091], ["Si", 0.2146, 0.9341, 0.3071], ["N", 0.9274, 0.1676, 0.7695], ["Si", 0.404, 0.3817, 0.6606], ["Al", 0.2996, 0.691, 0.4626], ["N", 0.8201, 0.5809, 0.7489], ["N", 0.063, 0.0593, 0.6688], ["N", 0.0877, 0.2831, 0.3883], ["Al", 0.1402, 0.8304, 0.477], ["Si", 0.8094, 0.0066, 0.4785], ["Si", 0.1321, 0.1824, 0.3631], ["N", 0.2484, 0.8151, 0.7187], ["N", 0.4672, 0.1846, 0.5774], ["N", 0.2919, 0.485, 0.5389], ["N", 0.1662, 0.5442, 0.4364], ["Al", 0.3032, 0.8147, 0.5543], ["N", 0.9478, 0.0288, 0.5052], ["Si", 0.9108, 0.6563, 0.6884], ["N", 0.0877, 0.6439, 0.7758], ["Al", 0.4698, 0.5846, 0.4363], ["N", 0.0824, 0.797, 0.2781], ["N", 0.7643, 0.254, 0.2692], ["N", 0.5957, 0.7065, 0.5694], ["N", 0.3099, 0.8765, 0.3246], ["Si", 0.0343, 0.9292, 0.4043], ["N", 0.9205, 0.3488, 0.6655], ["N", 0.3538, 0.3925, 0.7201], ["Al", 0.7344, 0.7282, 0.2921], ["Al", 0.9227, 0.5363, 0.7881], ["Si", 0.6371, 0.0825, 0.6622], ["N", 0.7256, 0.8791, 0.4366], ["Al", 0.5197, 0.2395, 0.6394], ["N", 0.6616, 0.3958, 0.4947], ["N", 0.4573, 0.4229, 0.5408], ["N", 0.1392, 0.2387, 0.8432], ["N", 0.2815, 0.2209, 0.3802], ["N", 0.9298, 0.5333, 0.2682], ["N", 0.1784, 0.9138, 0.6379], ["Al", 0.2152, 0.0613, 0.6694], ["Al", 0.4767, 0.9709, 0.3194], ["Si", 0.9538, 0.032, 0.5694], ["Si", 0.1444, 0.9212, 0.5807], ["N", 0.5461, 0.977, 0.4165], ["N", 0.791, 0.4773, 0.6719], ["N", 0.2105, 0.5523, 0.7117], ["N", 0.9919, 0.0421, 0.3873], ["Si", 0.671, 0.3831, 0.4333], ["N", 0.5864, 0.7387, 0.8593], ["Al", 0.5003, 0.4543, 0.7596], ["N", 0.8478, 0.1198, 0.3462], ["N", 0.6755, 0.6477, 0.3559], ["Si", 0.5706, 0.1309, 0.4014], ["Si", 0.7933, 0.0725, 0.81], ["N", 0.581, 0.4847, 0.9052], ["N", 0.8348, 0.9074, 0.6009], ["N", 0.129, 0.3142, 0.6724], ["N", 0.5679, 0.3396, 0.7454], ["Si", 0.2365, 0.6753, 0.7525], ["Si", 0.1952, 0.5341, 0.5569], ["N", 0.4678, 0.73, 0.4555], ["N", 0.5977, 0.2693, 0.8419], ["N", 0.211, 0.2269, 0.2237], ["Al", 0.8581, 0.246, 0.7247], ["Si", 0.2596, 0.4481, 0.6944], ["N", 0.5918, 0.9772, 0.6038], ["Al", 0.3453, 0.8971, 0.8228], ["Si", 0.13, 0.1996, 0.6372], ["N", 0.5421, 0.4002, 0.6419], ["Si", 0.9346, 0.8771, 0.7601], ["N", 0.2756, 0.8267, 0.4409], ["Si", 0.4217, 0.9569, 0.4566], ["Al", 0.7454, 0.7395, 0.4182], ["N", 0.0848, 0.0087, 0.5642], ["Al", 0.6655, 0.8726, 0.5979], ["N", 0.3568, 0.7546, 0.7923], ["N", 0.678, 0.162, 0.5215], ["Al", 0.771, 0.7294, 0.589], ["N", 0.5489, 0.3897, 0.3973], ["Si", 0.7945, 0.3556, 0.6408], ["Si", 0.4684, 0.8673, 0.6455], ["N", 0.0144, 0.6658, 0.4634], ["Si", 0.9101, 0.0292, 0.3277], ["N", 0.8413, 0.7168, 0.6486], ["N", 0.4911, 0.9827, 0.6845], ["N", 0.6017, 0.9647, 0.2867], ["Si", 0.5995, 0.0119, 0.5392], ["N", 0.2048, 0.6509, 0.5216], ["Si", 0.0568, 0.5512, 0.4751], ["Al", 0.9114, 0.8908, 0.6604], ["N", 0.8386, 0.4761, 0.8496], ["Si", 0.7252, 0.4186, 0.7302], ["N", 0.67, 0.924, 0.7878], ["N", 0.8516, 0.9191, 0.7179], ["N", 0.4764, 0.9313, 0.8648], ["N", 0.3381, 0.4194, 0.4473], ["N", 0.0067, 0.8074, 0.7283], ["N", 0.5499, 0.7839, 0.3597], ["N", 0.0135, 0.9559, 0.2302], ["Al", 0.662, 0.4386, 0.8588], ["Al", 0.5301, 0.6506, 0.6834], ["Si", 0.7831, 0.5307, 0.2549], ["N", 0.4133, 0.512, 0.3682], ["Al", 0.5373, 0.5644, 0.8577], ["N", 0.1616, 0.941, 0.3688], ["Si", 0.1244, 0.7972, 0.7605], ["Si", 0.1101, 0.0715, 0.5041], ["N", 0.3171, 0.786, 0.6213], ["N", 0.2559, 0.0583, 0.2727], ["N", 0.921, 0.4266, 0.4946], ["N", 0.3519, 0.2177, 0.8094], ["N", 0.0167, 0.1798, 0.5937], ["N", 0.8191, 0.3625, 0.7591], ["Si", 0.7246, 0.6386, 0.7721], ["N", 0.204, 0.9074, 0.804], ["N", 0.7421, 0.1583, 0.8376], ["Si", 0.6723, 0.5061, 0.3611], ["Al", 0.0179, 0.315, 0.6231], ["Al", 0.9846, 0.0889, 0.7236], ["N", 0.4277, 0.091, 0.4315], ["N", 0.1906, 0.8629, 0.5387], ["N", 0.2412, 0.217, 0.5143], ["Al", 0.6111, 0.7661, 0.5019], ["N", 0.5735, 0.8119, 0.6673], ["N", 0.6799, 0.4514, 0.3043], ["Al", 0.8429, 0.3824, 0.2291], ["N", 0.6985, 0.2627, 0.4222], ["Al", 0.7992, 0.2563, 0.4751], ["Al", 0.3872, 0.9924, 0.7286], ["N", 0.6284, 0.5293, 0.8131], ["N", 0.1029, 0.4791, 0.6034], ["Al", 0.3676, 0.2495, 0.5659], ["N", 0.7567, 0.5935, 0.5564], ["Si", 0.9747, 0.8084, 0.2451], ["N", 0.8242, 0.7778, 0.8006], ["N", 0.6243, 0.6325, 0.466], ["N", 0.3814, 0.4609, 0.826], ["N", 0.4455, 0.9232, 0.5162], ["Si", 0.4937, 0.224, 0.7915], ["Al", 0.443, 0.5492, 0.5777], ["Si", 0.3182, 0.377, 0.5082], ["Al", 0.7253, 0.1223, 0.3072], ["Al", 0.7638, 0.3091, 0.8243], ["Si", 0.0142, 0.1184, 0.8186], ["Al", 0.6555, 0.2889, 0.3006], ["N", 0.313, 0.0873, 0.7191], ["N", 0.2872, 0.2384, 0.6285], ["Si", 0.9342, 0.6505, 0.4098], ["N", 0.6074, 0.6177, 0.7312], ["N", 0.4679, 0.0706, 0.7869], ["N", 0.7947, 0.8967, 0.3028], ["Al", 0.5705, 0.092, 0.8426], ["N", 0.8561, 0.1512, 0.4514], ["Si", 0.5777, 0.8548, 0.4157], ["N", 0.827, 0.6904, 0.2504], ["Si", 0.3997, 0.3719, 0.3948], ["N", 0.0457, 0.6654, 0.3643], ["Si", 0.2858, 0.3007, 0.8278], ["Al", 0.2027, 0.4297, 0.4153], ["N", 0.5727, 0.6973, 0.2793], ["N", 0.0672, 0.1259, 0.3041], ["Al", 0.7002, 0.9254, 0.7194], ["Si", 0.9324, 0.1688, 0.399], ["Al", 0.7483, 0.8541, 0.8306], ["Al", 0.6169, 0.2597, 0.544], ["N", 0.1354, 0.9875, 0.4568], ["Si", 0.1951, 0.7888, 0.6586], ["Al", 0.2085, 0.8055, 0.3786], ["Si", 0.0203, 0.6499, 0.3043], ["Si", 0.529, 0.6407, 0.3383], ["N", 0.0558, 0.0329, 0.7769], ["Al", 0.2824, 0.0811, 0.4104], ["N", 0.6557, 0.2267, 0.6579], ["Al", 0.7071, 0.4975, 0.6178], ["N", 0.8734, 0.0179, 0.846], ["N", 0.3961, 0.5212, 0.6445], ["N", 0.7571, 0.0874, 0.6941], ["N", 0.7574, 0.3854, 0.5839], ["N", 0.6902, 0.9413, 0.5233], ["Al", 0.822, 0.4853, 0.5287], ["Si", 0.14, 0.0829, 0.2612], ["N", 0.7857, 0.5226, 0.4035], ["Al", 0.0711, 0.5207, 0.6655], ["N", 0.573, 0.1408, 0.3377], ["Al", 0.6194, 0.5173, 0.513], ["N", 0.7364, 0.4347, 0.2068], ["Si", 0.628, 0.8501, 0.3028], ["Al", 0.5114, 0.8285, 0.8247], ["H", 0.9386, 0.9638, 0.2191], ["H", 0.2427, 0.3029, 0.2464], ["H", 0.2866, 0.2371, 0.204], ["H", 0.1503, 0.2324, 0.1989], ["H", 0.5792, 0.7594, 0.8952], ["H", 0.8949, 0.5074, 0.8797], ["H", 0.327, 0.5009, 0.8203], ["H", 0.5147, 0.4113, 0.9247]]}, "structure_after_r2scan": {"lattice_angstrom": [[12.271, 0.0, 0.0], [-6.135, 10.627, 0.0], [0.0, 0.0, 27.216]], "sites_fractional": [["Mo", 0.1871, 0.7144, 0.0678], ["Te", 0.8721, 0.3991, 0.0066], ["Te", 0.8759, 0.3925, 0.1236], ["Mo", 0.3732, 0.0775, 0.0618], ["Te", 0.0353, 0.7265, 0.9982], ["Te", 0.0344, 0.7377, 0.1378], ["Mo", 0.1882, 0.2134, 0.062], ["Te", 0.87, 0.8948, 0.0016], ["Te", 0.8635, 0.8936, 0.1201], ["Mo", 0.3709, 0.582, 0.0637], ["Te", 0.039, 0.2319, 0.9924], ["Te", 0.0365, 0.2259, 0.1309], ["Mo", 0.5546, 0.8962, 0.0628], ["Te", 0.2032, 0.5677, 0.9957], ["Te", 0.2069, 0.5615, 0.1343], ["Mo", 0.5606, 0.3975, 0.0634], ["Te", 0.2034, 0.0604, 0.9936], ["Te", 0.2098, 0.065, 0.1296], ["Mo", 0.6843, 0.709, 0.0611], ["Te", 0.3732, 0.3985, 0.0043], ["Te", 0.3749, 0.3982, 0.1208], ["Mo", 0.8705, 0.0802, 0.0614], ["Te", 0.5357, 0.729, 0.9936], ["Te", 0.54, 0.7297, 0.1322], ["Mo", 0.6882, 0.2108, 0.0643], ["Te", 0.368, 0.8917, 0.0034], ["Te", 0.3761, 0.8993, 0.1243], ["Mo", 0.8721, 0.5816, 0.0695], ["Te", 0.5412, 0.2293, 0.9938], ["Te", 0.5371, 0.2282, 0.1327], ["Mo", 0.0519, 0.8963, 0.0642], ["Te", 0.7141, 0.5642, 0.9944], ["Te", 0.6983, 0.5596, 0.1354], ["Mo", 0.0583, 0.3968, 0.0638], ["Te", 0.7025, 0.0628, 0.9929], ["Te", 0.7048, 0.0598, 0.1324], ["N", 0.0428, 0.6483, 0.6616], ["Al", 0.2255, 0.0524, 0.7798], ["N", 0.9137, 0.7778, 0.4066], ["Si", 0.2153, 0.9273, 0.3039], ["N", 0.9251, 0.1579, 0.7685], ["Si", 0.403, 0.3748, 0.6598], ["Al", 0.3006, 0.6872, 0.461], ["N", 0.8182, 0.5733, 0.7489], ["N", 0.0603, 0.0528, 0.6677], ["N", 0.089, 0.279, 0.3869], ["Al", 0.1439, 0.829, 0.4749], ["Si", 0.8097, 0.0016, 0.4766], ["Si", 0.1335, 0.1787, 0.3613], ["N", 0.2455, 0.8078, 0.7178], ["N", 0.4659, 0.1783, 0.5745], ["N", 0.2894, 0.4794, 0.5377], ["N", 0.1665, 0.5412, 0.4343], ["Al", 0.3035, 0.8104, 0.5531], ["N", 0.947, 0.0221, 0.5037], ["Si", 0.9073, 0.6473, 0.6884], ["N", 0.0847, 0.6354, 0.7745], ["Al", 0.4716, 0.5811, 0.4343], ["N", 0.0905, 0.7929, 0.2733], ["N", 0.7683, 0.2504, 0.2653], ["N", 0.5945, 0.7012, 0.5677], ["N", 0.3131, 0.8731, 0.3228], ["Si", 0.0362, 0.9252, 0.402], ["N", 0.9183, 0.3415, 0.6646], ["N", 0.3528, 0.3876, 0.7191], ["Al", 0.7425, 0.7285, 0.2897], ["Al", 0.9201, 0.5279, 0.7883], ["Si", 0.635, 0.075, 0.6619], ["N", 0.727, 0.8749, 0.4345], ["Al", 0.5198, 0.2335, 0.6366], ["N", 0.6617, 0.3898, 0.4935], ["N", 0.4563, 0.4178, 0.5389], ["N", 0.1363, 0.2333, 0.8413], ["N", 0.2835, 0.2172, 0.3781], ["N", 0.9335, 0.5301, 0.2636], ["N", 0.1769, 0.9077, 0.6368], ["Al", 0.2131, 0.0555, 0.669], ["Al", 0.4781, 0.9705, 0.3139], ["Si", 0.9527, 0.0253, 0.5682], ["Si", 0.1466, 0.918, 0.5793], ["N", 0.5506, 0.9748, 0.4158], ["N", 0.7881, 0.4695, 0.672], ["N", 0.2092, 0.5468, 0.71], ["N", 0.9931, 0.0384, 0.3854], ["Si", 0.6737, 0.3787, 0.4321], ["N", 0.5835, 0.73, 0.8597], ["Al", 0.4967, 0.4475, 0.7609], ["N", 0.8501, 0.1168, 0.344], ["N", 0.6801, 0.6455, 0.3542], ["Si", 0.5738, 0.1272, 0.3987], ["Si", 0.7892, 0.063, 0.8093], ["N", 0.5722, 0.4706, 0.9061], ["N", 0.834, 0.8998, 0.5997], ["N", 0.1299, 0.3117, 0.6696], ["N", 0.5649, 0.3327, 0.7461], ["Si", 0.2346, 0.6684, 0.7517], ["Si", 0.1927, 0.5285, 0.5557], ["N", 0.4685, 0.726, 0.4533], ["N", 0.5939, 0.259, 0.8417], ["N", 0.2271, 0.2354, 0.2279], ["Al", 0.8554, 0.2377, 0.7244], ["Si", 0.2592, 0.4434, 0.6925], ["N", 0.5906, 0.9699, 0.6027], ["Al", 0.3435, 0.8905, 0.8214], ["Si", 0.1281, 0.1938, 0.6362], ["N", 0.5407, 0.3938, 0.6401], ["Si", 0.9317, 0.8684, 0.7599], ["N", 0.2788, 0.8237, 0.4388], ["Si", 0.4248, 0.9538, 0.4547], ["Al", 0.7474, 0.735, 0.4167], ["N", 0.0843, 0.0026, 0.5621], ["Al", 0.6635, 0.8648, 0.5978], ["N", 0.3543, 0.7468, 0.7916], ["N", 0.6804, 0.1576, 0.5208], ["Al", 0.7704, 0.7227, 0.5877], ["N", 0.5515, 0.3869, 0.3962], ["Si", 0.7921, 0.3486, 0.6404], ["Si", 0.4665, 0.8595, 0.6446], ["N", 0.0193, 0.6654, 0.4604], ["Si", 0.9128, 0.0264, 0.3252], ["N", 0.8385, 0.7077, 0.6476], ["N", 0.4883, 0.975, 0.6834], ["N", 0.6042, 0.9614, 0.2839], ["Si", 0.6008, 0.0069, 0.5381], ["N", 0.2041, 0.646, 0.5199], ["Si", 0.0578, 0.5495, 0.4736], ["Al", 0.9091, 0.882, 0.6598], ["N", 0.8355, 0.466, 0.8498], ["Si", 0.722, 0.4104, 0.7306], ["N", 0.6668, 0.9142, 0.7874], ["N", 0.8481, 0.9091, 0.7171], ["N", 0.4721, 0.9222, 0.8644], ["N", 0.3385, 0.4158, 0.4452], ["N", 0.0029, 0.7985, 0.7275], ["N", 0.5529, 0.781, 0.3575], ["N", 0.0206, 0.9529, 0.2281], ["Al", 0.6574, 0.4276, 0.8602], ["Al", 0.5298, 0.6421, 0.6834], ["Si", 0.7857, 0.5286, 0.2538], ["N", 0.4187, 0.5091, 0.3661], ["Al", 0.5351, 0.5553, 0.8585], ["N", 0.1629, 0.936, 0.3665], ["Si", 0.1207, 0.7888, 0.76], ["Si", 0.1099, 0.067, 0.5023], ["N", 0.3151, 0.7796, 0.62], ["N", 0.2615, 0.0562, 0.2717], ["N", 0.9214, 0.4249, 0.493], ["N", 0.3472, 0.2064, 0.81], ["N", 0.0146, 0.1731, 0.5924], ["N", 0.8161, 0.3543, 0.7589], ["Si", 0.7227, 0.6303, 0.7731], ["N", 0.1991, 0.8977, 0.8041], ["N", 0.7375, 0.1486, 0.8362], ["Si", 0.6752, 0.5032, 0.3601], ["Al", 0.0158, 0.3087, 0.6216], ["Al", 0.9802, 0.0779, 0.7229], ["N", 0.43, 0.0869, 0.4287], ["N", 0.1911, 0.8586, 0.5371], ["N", 0.2401, 0.2132, 0.5126], ["Al", 0.6114, 0.7616, 0.5004], ["N", 0.5712, 0.8031, 0.6663], ["N", 0.685, 0.4488, 0.304], ["Al", 0.8425, 0.3794, 0.2242], ["N", 0.701, 0.2584, 0.4205], ["Al", 0.8005, 0.252, 0.4739], ["Al", 0.3847, 0.9859, 0.7274], ["N", 0.6281, 0.5214, 0.8144], ["N", 0.0988, 0.4732, 0.6016], ["Al", 0.3661, 0.2442, 0.5646], ["N", 0.7566, 0.5878, 0.5549], ["Si", 0.9858, 0.8001, 0.2343], ["N", 0.8224, 0.7708, 0.8007], ["N", 0.6253, 0.6287, 0.4646], ["N", 0.3819, 0.4516, 0.8235], ["N", 0.4466, 0.9193, 0.5147], ["Si", 0.4902, 0.2149, 0.7915], ["Al", 0.442, 0.5433, 0.5765], ["Si", 0.3176, 0.3732, 0.5067], ["Al", 0.7286, 0.1196, 0.3043], ["Al", 0.76, 0.2998, 0.8241], ["Si", 0.0104, 0.1117, 0.8173], ["Al", 0.6591, 0.2869, 0.296], ["N", 0.308, 0.0787, 0.7193], ["N", 0.2858, 0.231, 0.6277], ["Si", 0.9371, 0.6476, 0.4072], ["N", 0.6051, 0.6105, 0.7324], ["N", 0.4641, 0.0611, 0.7862], ["N", 0.797, 0.8951, 0.3003], ["Al", 0.5664, 0.0822, 0.8421], ["N", 0.858, 0.147, 0.4499], ["Si", 0.5795, 0.8512, 0.4136], ["N", 0.8362, 0.6893, 0.2502], ["Si", 0.4017, 0.3682, 0.3929], ["N", 0.0455, 0.6622, 0.3607], ["Si", 0.2828, 0.2916, 0.8268], ["Al", 0.2016, 0.4254, 0.4142], ["N", 0.5788, 0.6953, 0.2776], ["N", 0.0698, 0.1209, 0.3024], ["Al", 0.6976, 0.9172, 0.7192], ["Si", 0.9333, 0.1647, 0.3971], ["Al", 0.7452, 0.8461, 0.8309], ["Al", 0.6175, 0.2545, 0.5426], ["N", 0.1372, 0.9842, 0.4546], ["Si", 0.192, 0.7815, 0.6577], ["Al", 0.2096, 0.8014, 0.3764], ["Si", 0.0232, 0.6474, 0.3001], ["Si", 0.5348, 0.6383, 0.3363], ["N", 0.0525, 0.0246, 0.7763], ["Al", 0.2842, 0.0765, 0.4074], ["N", 0.653, 0.2185, 0.6566], ["Al", 0.7082, 0.494, 0.6177], ["N", 0.8708, 0.011, 0.8456], ["N", 0.3958, 0.515, 0.6434], ["N", 0.7542, 0.0794, 0.6939], ["N", 0.7562, 0.3794, 0.5833], ["N", 0.6906, 0.9362, 0.5214], ["Al", 0.8213, 0.4797, 0.5286], ["Si", 0.1441, 0.079, 0.2593], ["N", 0.7877, 0.5195, 0.4029], ["Al", 0.069, 0.5138, 0.6646], ["N", 0.5777, 0.1385, 0.3347], ["Al", 0.6192, 0.5116, 0.5113], ["N", 0.7277, 0.4277, 0.2073], ["Si", 0.6316, 0.8478, 0.3006], ["Al", 0.5073, 0.819, 0.8248], ["H", 0.9453, 0.9608, 0.2177], ["H", 0.2664, 0.3013, 0.255], ["H", 0.2992, 0.2463, 0.2058], ["H", 0.1708, 0.2583, 0.2075], ["H", 0.5754, 0.7512, 0.8954], ["H", 0.8917, 0.4962, 0.88], ["H", 0.329, 0.4933, 0.817], ["H", 0.5065, 0.4034, 0.928]]}, "definitions": "The barrier for holes is the channel's valence edge less the insulator's, and that for electrons is the insulator's conduction edge less the channel's. By our own rule, the glass's valence edge passes over one filled level for every 20 anions, which in oxides usually puts it 0.2 to 0.7 eV under the highest, and with nitrogen can put it further. Its conduction edge passes over up to as many empty levels that are spread over fewer than ten atoms.", "run_times": ["r²SCAN and HSE06 on the channel in our DFT code, 2 runs (3 to 12 atoms): 17 to 235 s each on 16 vCPUs (AMD EPYC, Intel Xeon).", "melt, quench and vibrations of the glass with PET-MAD, 6 runs (130 atoms): 1,259 to 3,785 s each on 4 vCPUs (AMD EPYC, Intel Xeon).", "r²SCAN relaxation of the glass in our DFT code, 5 runs (130 atoms): 117 to 394 s each on 16 vCPUs (AMD EPYC, Intel Xeon).", "levels of the glass in our DFT code, once with HSE06 and twice with dielectric-dependent PBE0, 5 runs (130 atoms): 137 to 277 s each on 16 vCPUs (AMD EPYC, Intel Xeon).", "r²SCAN relaxation of the glass in our DFT code, with no result: 255 s on 16 vCPUs (Intel Xeon).", "melt and quench of the film with PET-MAD, 16 runs (197 atoms): 2,802 to 4,890 s each on 4 vCPUs (AMD EPYC).", "relaxation of the sheet on the film with PET-MAD and D3, 16 runs (233 atoms): 451 to 1,094 s each on 4 vCPUs (AMD EPYC).", "r²SCAN+rVV10 relaxation of the stack in our DFT code, 16 runs (233 atoms): 116 to 344 s each on 16 vCPUs (AMD EPYC, Intel Xeon)."]}